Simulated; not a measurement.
{"formula": "TiW", "space_group": "P2_1/m", "property": "surface energy and work function", "of": {"face": "(0 1 0)", "termination": "TiW, with TiW at 2.25 Å beneath it as cut"}, "method": {"name": "r²SCAN on a slab", "program": "dft", "known_error": "In our r²SCAN tests on four faces of Fe and Ni, work functions were 0.25 to 1.0 eV too low, and Fe's mean surface energy matched measurement; other magnets' are untested."}, "notes": ["The slab was started in the crystal's magnetic order, and no other was tried at the face.", "The surface stress is rough: in our test on one face of a metal, it went from 0.8 to 1.9 N/m with the mesh and the thickness.", "The slab is bare and stoichiometric. A learned potential (PET-OMat) chose its cut and starting positions, from which r²SCAN relaxed it. A reconstruction may have been missed, and no other thickness was tried.", "The values leave out spin–orbit coupling."], "caution": "The crystal's structure or ground state is in some doubt; see the notes after the results.", "values": {"surface_energy_J_per_m2": 2.57, "work_function_eV": 4.58, "tensile_surface_stress_averaged_over_directions_N_per_m": 2.1, "outer_atoms_move_out_from_slab_middle_A": {"Ti": -0.03, "W": -0.15}}, "structure": {"cell": {"a": 2.747, "b": 4.503, "c": 5.299, "beta": 100.42}, "sites": [["Ti", "2e", 0.1435, 0.25, 0.3751], ["W", "2e", 0.6064, 0.25, 0.8809]], "relaxed_in": "r²SCAN", "starting_structure": "a calculated one from the Alexandria database", "slab": {"atoms": 12, "thickness_A": 13.5, "surface_cell": {"a": 2.75, "b": 5.3, "gamma": 79.6}}}, "ground_state": {"method": "r²SCAN", "program": "dft", "energy_above_hull_meV_per_atom": 48, "magnetic_order": "antiferromagnetic", "kind_of_order_is_decided_in_this_method": false}, "notes_on_the_results": {"notes": ["The cut breaks 27.9 Ti–W (2.78 to 3.18 Å), 14.0 Ti–Ti (2.80 to 3.12 Å) and 14.0 W–W (2.70 to 3.22 Å) bonds per nm², for the two new faces together.", "The remaining notes are on the crystal's structure and ground state.", "The magnetic order is undecided, since the lowest states are too close to rank with confidence. DFT often gives a metal weak moments that the real one lacks, so this one's may not be real."]}, "run_times": {"this_property": ["The learned potential PET-OMat, first guess at the structure, which DFT may not use (4 atoms): 8 s on 4 vCPUs (AMD EPYC).", "The learned potential PET-OMat, screening and relaxations of candidate slabs, 3 runs (at most 96 atoms): from 17 s (1 face) to 63 s (14 faces) on 16 vCPUs, summing to 98 s.", "r²SCAN relaxation in a fixed cell, 3 runs (spin-polarised, cell with vacuum, 5 steps): from 70 s (12 atoms, 112 k-points) to 3.7 min (16 atoms, 84 k-points) on 16 vCPUs (Intel Xeon), summing to 7.0 min.", "r²SCAN single point, 6 runs (spin-polarised): from 29 s (4 atoms, 3,300 k-points) to 2.8 min (16 atoms, 160 k-points, cell with vacuum) on 16 vCPUs, summing to 9.6 min.", "Together these used 4.9 vCPU-hours.", "These runs were for 3 cuts of its faces together."]}}